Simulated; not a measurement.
{"formula": "GaMo4Se4S4", "space_group": "F-43m", "property": "relaxed structure and formation energy", "method": {"name": "r²SCAN", "program": "dft", "known_error": "On compounds other than oxides and halides in our tests, it missed measured formation enthalpies by 0.06 eV per atom and volumes by 1.6% on average. Its competing phases and elements may have used any of our builds. Put on one zero, their energies agreed within 0.13 meV per atom in nine of ten, but about one magnetic run in fifty ended in another state."}, "notes": ["A learned potential took the relaxation's first steps, and DFT finished it. No distortion of lower symmetry was looked for, except any that an order of spins or orbitals brings, so the crystal may be unstable against one.", "The hull is built from a list of measured and predicted phases of these elements, in the same method. Most of those were relaxed by a learned potential and then loosely by DFT, which in a few left the potential's cell as it was.", "In our tests the cohesive energies of 22 transition metals missed by 0.4 eV per atom on average, and a compound carries its elements' errors in proportion.", "Our list of phases has no other structure of this formula, so none was compared.", "The relaxed crystal is itself among the listed phases, one from the Materials Project.", "r²SCAN can choose the wrong magnetic order, or give one to a crystal that really has none."], "caution": "Some of these results are doubtful; see the notes after them.", "values": {"formation_energy_eV_per_atom": -0.845, "energy_above_hull_meV_per_atom": 0, "cohesive_energy_eV_per_atom": 4.48, "band_gap_eV": 0.36, "gap_is_direct": true, "least_direct_gap_eV": 0.36, "density_g_per_cm3": 5.76, "volume_Å3_per_atom": 19.89, "magnetic_order": "ferromagnetic", "kind_of_order_is_decided_in_this_method": false, "net_moment_μB_per_formula_unit": 1.0, "dimensions_of_bonding": 3, "is_polar": false, "nearest_neighbours_Å": {"Mo–S": 2.35, "Ga–Se": 2.38}, "neighbours": {"Ga": "4 Se at 2.38 Å [GaSe₄ tetrahedron]", "Mo": "3 S at 2.35 Å, 3 Se at 2.74 Å and 3 Mo at 2.81 Å [MoS₃Se₃ octahedron, angles 73 to 104°]", "Se": "1 Ga at 2.38 Å and 3 Mo at 2.74 Å", "S": "3 Mo at 2.35 Å"}, "lowest_mixture_of_other_formulas": [{"formula": "Mo3Se4S2", "space_group": "Cmcm", "share_of_atoms": 0.587, "formation_energy_eV_per_atom": -0.826, "structure_is_from": "our own calculations"}, {"formula": "GaMo4S8", "space_group": "R3m", "share_of_atoms": 0.288, "formation_energy_eV_per_atom": -0.928, "structure_is_from": "the Materials Project"}, {"formula": "GaSe", "space_group": "P6_3/mmc", "share_of_atoms": 0.094, "formation_energy_eV_per_atom": -0.693, "structure_is_from": "the Materials Project"}, {"formula": "Mo3Ga", "space_group": "Pm-3n", "share_of_atoms": 0.031, "formation_energy_eV_per_atom": -0.187, "structure_is_from": "the Materials Project"}], "energy_above_that_mixture_meV_per_atom": -22}, "structure": {"cell": {"a": 10.114}, "sites": [["Ga", "4a", 0, 0, 0], ["Mo", "16e", 0.4019, 0.4019, 0.4019], ["Se", "16e", 0.1359, 0.1359, 0.1359], ["S", "16e", 0.6297, 0.6297, 0.6297]], "relaxed_in": "r²SCAN", "before_relaxation": {"source": "a calculated one from the Materials Project", "space_group": "F-43m", "cell": {"a": 10.172}, "sites": [["Ga", "4a", 0, 0, 0], ["Mo", "16e", 0.4013, 0.4013, 0.4013], ["Se", "16e", 0.1369, 0.1369, 0.1369], ["S", "16e", 0.6296, 0.6296, 0.6296]]}}, "notes_on_the_results": {"notes": ["Through its 4 Se, Ga shares corners with 12 Mo. Through its 3 Se and 3 S, Mo shares edges with 6 Mo, and corners with 3 Ga.", "The formation energy is relative to α-Ga, bcc Mo, trigonal Se and orthorhombic S₈.", "The magnetic order is undecided, since the lowest states are too close to rank with confidence.", "A distortion to a lower symmetry strains the crystal by up to 0.9% and shifts atoms by up to 0.04 Å, which is averaged out in the structure that is given.", "The band gap is direct, at X. Both edges of the gap belong to the minority spin.", "In r²SCAN, a gap as narrow as this crystal's is often half the real one, or less."]}, "run_times": {"relaxation_and_ground_state": ["The learned potential PET-MAD, first guess at the structure, which DFT may not use (13 atoms): 11 s on 4 vCPUs (AMD EPYC).", "r²SCAN single point, 22 runs: from 9 s (13 atoms, 5×5×5 k-mesh, light settings) to 41 s (13 atoms, 144 k-points, spin-polarised) on 4 vCPUs (AMD EPYC), summing to 7.6 min.", "r²SCAN single point, 7 runs (spin-polarised): from 11 s (13 atoms, 48 k-points, light settings) to 30 s (26 atoms, 72 k-points) on 16 vCPUs (AMD EPYC), summing to 2.1 min.", "r²SCAN relaxation, 6 runs (spin-polarised): from 14 s (13 atoms, 6×6×6 k-mesh, 5 steps) to 48 s (13 atoms, 6×6×6 k-mesh, 6 steps) on 16 vCPUs (AMD EPYC), summing to 2.7 min.", "r²SCAN single point (26 atoms, 32 k-points, spin-polarised, light settings): 44 s on 16 vCPUs (AMD EPYC).", "r²SCAN single point with band energies, 3 runs (13 atoms, 144 k-points, spin-polarised): from 15 s (bands at 15 k-points) to 36 s (bands at 96 k-points) on 16 vCPUs (AMD EPYC), summing to 69 s.", "Together these used 2.3 vCPU-hours."]}}